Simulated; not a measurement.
{"formula": "Sr3CaO4", "space_group": "Cmmm", "property": "phonon spectrum", "method": {"name": "harmonic phonons by finite displacements in r²SCAN", "program": "The DFT code for the forces and phonopy 4.13 for the interpolation, with our own scripts for the force constants and sums", "known_error": "In our tests of r²SCAN on insulators without moments, the highest optical frequency at Γ, without any longitudinal shift, was typically 1.3% from the measured one (91 crystals) and the entropy at 298 K 1.2% (62), with nine in ten within about 6 and 4%, but one soft polar mode was 30% too low."}, "notes": ["The force constants are from frozen waves at 8 distinct wavevectors, on a superlattice that is at least 14 Å across.", "The LO–TO splitting is from Born charges and ε∞ found by perturbation theory with r²SCAN.", "The optical frequencies at Γ are without the shift of the longitudinal modes.", "The sums over the modes are given whether or not the crystal survives to each temperature, and leave out anharmonicity and thermal expansion.", "An instability between the calculated wavevectors could be missed, as could a weak one to a uniform strain.", "The Debye temperature is that of a Debye spectrum with the same mean frequency, and can lie far from the usual one, which rests on the sound waves.", "The dispersion's lines are in the reciprocal axes of the conventional cell, and run from Γ up to the wave that doubles the primitive cell. A point with * is interpolated, which is least sure for the lowest branches, and can make a real mode imaginary. At ζ = 0 the longitudinal modes have their shift for that direction.", "Wavevectors q are in the reciprocal axes of the conventional cell. After ≡ comes the shortest equivalent one.", "The remaining notes are on the crystal's structure and ground state.", "The gap in r²SCAN is typically 20 to 30% too narrow, by our tests."], "structure": {"cell": {"a": 7.181, "b": 10.146, "c": 3.587}, "sites": [["Sr", "2a", 0, 0, 0], ["Sr", "4f", 0.25, 0.25, 0.5], ["Ca", "2b", 0.5, 0, 0], ["O", "4h", 0.2589, 0, 0.5], ["O", "4i", 0, 0.2551, 0]], "relaxed_in": "r²SCAN", "starting_structure": "a calculated one from the Alexandria database"}, "values": {"has_imaginary_modes": false, "highest_frequency_cm-1": 496, "optical_frequencies_at_gamma_cm-1": [110, 111, 118, 119, 147, 153, 190, 196, 198, 226, 241, 245, 256, 264, 277, 288, 315, 320, 354, 422, 464], "highest_longitudinal_frequency_at_gamma_cm-1": 496, "frequencies_at_zone_boundary_cm-1": {"q = (1/2, 1/2, 0)": [82, 83, 94, 95, 121, 141, 147, 155, 155, 200, 202, 220, 225, 226, 230, 246, 294, 298, 307, 321, 382, 383, 471, 485], "q = (1, 0, 0) ≡ (0, 1, 0)": [93, 94, 96, 107, 118, 135, 143, 150, 160, 196, 199, 207, 209, 236, 240, 240, 275, 276, 314, 314, 395, 405, 446, 465], "q = (1, 0, 1/2)": [106, 110, 115, 116, 129, 135, 148, 162, 199, 201, 204, 239, 240, 247, 260, 264, 278, 296, 315, 320, 343, 351, 420, 464], "q = (0, 0, 1/2)": [110, 117, 141, 142, 157, 176, 176, 177, 192, 194, 198, 216, 242, 245, 288, 290, 301, 308, 316, 319, 322, 365, 398, 447], "q = (1/2, 1/2, 1/2)": [114, 125, 125, 136, 147, 150, 154, 185, 202, 203, 220, 221, 224, 243, 253, 290, 309, 310, 312, 323, 365, 374, 406, 411]}, "dispersion_cm-1": {"(ζ, 0, 0)": {"ζ = 0": [0, 0, 0, 110, 111, 118, 119, 147, 153, 190, 196, 226, 241, 245, 249, 256, 276, 277, 315, 320, 354, 422, 464, 493], "ζ = 1/4*": [41, 42, 70, 110, 115, 116, 119, 151, 160, 191, 200, 223, 238, 240, 246, 260, 279, 280, 309, 316, 349, 423, 465, 489], "ζ = 1/2*": [74, 81, 108, 111, 114, 117, 135, 147, 182, 186, 210, 213, 227, 228, 234, 237, 292, 294, 305, 333, 337, 420, 466, 477], "ζ = 3/4*": [92, 99, 105, 113, 113, 117, 141, 166, 167, 184, 199, 213, 217, 231, 231, 239, 281, 287, 307, 321, 378, 408, 459, 465], "ζ = 1": [93, 94, 96, 107, 118, 135, 143, 150, 160, 196, 199, 207, 209, 236, 240, 240, 275, 276, 314, 314, 395, 405, 446, 465]}, "(0, ζ, 0)": {"ζ = 0": [0, 0, 0, 110, 111, 118, 119, 147, 153, 196, 198, 211, 241, 245, 254, 264, 277, 288, 315, 320, 333, 422, 464, 496], "ζ = 1/4*": [32, 33, 52, 110, 113, 118, 123, 145, 151, 199, 201, 210, 239, 245, 252, 263, 278, 285, 317, 320, 342, 420, 463, 495], "ζ = 1/2*": [59, 60, 98, 108, 117, 118, 135, 141, 145, 204, 205, 206, 230, 245, 247, 255, 279, 281, 318, 319, 362, 413, 458, 488], "ζ = 3/4*": [80, 81, 104, 114, 118, 133, 139, 141, 152, 197, 207, 209, 214, 242, 242, 243, 277, 278, 315, 316, 386, 405, 451, 474], "ζ = 1": [93, 94, 96, 107, 118, 135, 143, 150, 160, 196, 199, 207, 209, 236, 240, 240, 275, 276, 314, 314, 395, 405, 446, 465]}, "(0, 0, ζ)": {"ζ = 0": [0, 0, 0, 111, 111, 118, 119, 147, 153, 190, 198, 226, 241, 245, 251, 256, 264, 288, 315, 320, 354, 422, 464, 491], "ζ = 1/8*": [41, 42, 70, 114, 122, 125, 129, 147, 167, 191, 203, 225, 239, 240, 251, 266, 280, 290, 314, 317, 350, 411, 452, 487], "ζ = 1/4*": [74, 80, 121, 129, 131, 146, 150, 153, 189, 194, 217, 222, 226, 242, 243, 273, 299, 311, 313, 334, 339, 380, 421, 476], "ζ = 3/8*": [97, 115, 123, 145, 150, 166, 169, 180, 181, 204, 206, 211, 234, 243, 263, 283, 310, 312, 312, 326, 338, 379, 384, 459], "ζ = 1/2": [110, 117, 141, 142, 157, 176, 176, 177, 192, 194, 198, 216, 242, 245, 288, 290, 301, 308, 316, 319, 322, 365, 398, 447]}}, "density_of_states": {"bin_width_cm-1": 25, "percent_of_modes": [0, 0, 1, 3, 11, 10, 7, 7, 10, 12, 4, 5, 12, 2, 3, 3, 3, 2, 3, 1]}, "mean_frequency_cm-1": 236, "mean_frequency_by_element_cm-1": {"Sr": 151, "Ca": 202, "O": 308}, "debye_temperature_of_the_mean_frequency_K": 452, "widest_gap_cm-1": 0, "zero_point_energy_meV_per_atom": 43.9, "vibrational_free_energy_meV_per_atom": {"50 K": 44, "100 K": 42, "200 K": 29, "298 K": 7, "600 K": -102, "1000 K": -305}, "vibrational_entropy_J_per_K_mol_atoms": {"50 K": 1.4, "100 K": 6.6, "200 K": 17.5, "298 K": 25.8, "600 K": 42.1, "1000 K": 54.6}, "isochoric_heat_capacity_J_per_K_mol_atoms": {"50 K": 3.9, "100 K": 11.5, "200 K": 19.4, "298 K": 22.1, "600 K": 24.2, "1000 K": 24.7}, "isochoric_specific_heat_at_298_K_J_per_g_K": 0.482, "mean_on_site_force_constant_N_per_m": {"Sr": 134, "Ca": 108, "O": 96}, "rms_displacement_along_one_axis_at_298_K_Å": {"Sr": 0.074, "Ca": 0.083, "O": 0.087}, "rms_displacement_along_one_axis_at_0_K_Å": {"Sr": 0.038, "Ca": 0.049, "O": 0.061}, "rms_displacement_by_axis_at_298_K_Å": {"Sr": {"a": 0.074, "b": 0.074, "c": 0.073}, "Ca": {"a": 0.081, "b": 0.081, "c": 0.086}, "O": {"a": 0.086, "b": 0.087, "c": 0.087}}}, "ground_state": {"method": "r²SCAN", "program": "dft", "energy_above_hull_meV_per_atom": 27, "magnetic_order": "none"}, "notes_on_the_results": {"notes": ["The zone's boundary is listed only where a wave doubles the cell. The softest mode there has 93% of its kinetic energy on Sr, and moves the atoms mostly along c. Sr moves furthest.", "The spectrum has no gap wider than 6 cm⁻¹."]}, "run_times": {"this_property": ["r²SCAN single point, 41 runs: from 9 s (8 atoms, 128 k-points) to 33 s (16 atoms, 64 k-points) on 4 vCPUs (AMD EPYC), summing to 16 min.", "r²SCAN single point, 14 runs (32 atoms, 32 k-points): 16 to 21 s each on 16 vCPUs (AMD EPYC), summing to 4.3 min.", "r²SCAN DFPT permittivity and Born charges with their ground state (8 atoms, 80 k-points, further k-points of its own for the field's response): 17 s on 4 vCPUs (AMD EPYC).", "phonopy, phonon spectrum and thermal properties from given force constants (8 atoms): 2 s on 4 vCPUs (AMD EPYC).", "phonopy, phonon density of states from given force constants (8 atoms): 2 s on 4 vCPUs (AMD EPYC).", "phonopy, phonon dispersion from given force constants (8 atoms): 1 s on 4 vCPUs (AMD EPYC).", "Together these used 2.2 vCPU-hours."]}}